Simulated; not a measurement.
{"step": "MoO(NH)* → MoON* + H*", "face": "β-Mo₂N(001)", "about": "Part of a network of reactions for the thermal atomic layer deposition of Mo2N on itself. The slab was cut from the crystal at rev-vdW-DF2's lattice (a = 4.244, c = 7.987 Å), and is 10.3 Å thick, with its lowest 67% of atoms held and Mo and N outermost. In rev-vdW-DF2 it had the lowest surface energy of 12 endings with the film's own formula, of 8 low-index faces that aren't polar, each in its smallest cell. In rev-vdW-DF2's tests of this slab with Cl, CO and an adatom, a finer k-mesh than the energies' moved an energy of adsorption by up to 0.03 eV (1.3%), a wider cell (where the site was the same) by 0.01 eV (0.4%), and more held layers by 0.01 eV (0.6%), where the percentages are of those energies' mean size. In rev-vdW-DF2 3.5% of the bulk crystal's phonon modes are imaginary, down to 125i cm⁻¹, so it may distort, though this slab didn't. By that functional's static energies this ending would take up more N wherever the film is stable, so a lone fragment here binds to a face that would probably be partly covered. Vibrations are taken on a rigid slab, so by the reduced mass the stretch of a bond to one of its N, other than H's, can be a quarter or more too low. The film is taken to be this form of the crystal, though it may grow in another, or be amorphous.", "method": "Plane-wave PAW DFT in our DFT code. rev-vdW-DF2 made the structures and vibrations, from starts that learned potentials proposed, and r²SCAN+rVV10, optB88-vdW and RPBE are single points on those structures. optB88-vdW is close kin to rev-vdW-DF2, so their agreement shows little, and RPBE has no dispersion, so it binds large fragments too weakly. A star marks what is adsorbed. Each fragment is alone in its cell on a clean face, where a film that grows is crowded and rough. Energies are electronic, with no zero-point energy unless they say so. The slab is Mo72N36, with its lowest 72 atoms held, in a cell of 1.08 nm² by 27.5 Å, with a dipole correction. Its k-mesh is 2×2 shifted for structures and 3×3 shifted for energies, which are extrapolated from a Gaussian smearing of 0.2 eV. Each energy had a search for lower electronic states. rev-vdW-DF2's also tested for a magnet, and the other methods have spin only where it found one. Wavenumbers are with the slab held still, so by the reduced mass the stretch of a bond to one of its atoms is too low, by up to about half where that atom is much the lighter. Reactants and products are each at their lowest found, and apart, from runs that aren't among those timed here. Atoms count as bonded within 1.22 times the sum of their covalent radii plus 0.1 Å, and hollows of different stacking aren't told apart.", "search": "The learned potential PET-MAD began 18 scans and 40 guesses with the bonds half made, and refined the lowest, which it also tried at 24 other places. Another learned potential climbed from 32 copies of the lowest tops. DFT tried 3 of the lowest paths, and a lower one may exist. Moves between sites and conformers are taken to be faster than the step. One calculator jumped between all these structures, which is the likely cause of any warning on its trajectory's energy.", "known_errors": ["Against 15 barriers of small molecules on Ru, Rh, Ir and NiAl, derived from measurements (three are those of functionals that match molecular beams, one of them RPBE), the mean absolute error was 0.41 eV (46% of the mean size) in rev-vdW-DF2, 0.50 (55%) in r²SCAN+rVV10, 0.35 (39%) in optB88-vdW and 0.16 (18%) in RPBE. On average rev-vdW-DF2 put the 7 from the gas 0.56 eV (77%) too low, the 5 splittings on the surface 0.29 eV (31%) too low and the 3 recombinations 0.28 eV (22%) too high. In rev-vdW-DF2, 29 differences between them of over 0.2 eV (0.87 on average) were 58% off, and 86% had the right sign. So rev-vdW-DF2 missed our pass mark (0.2 eV and 25%, with differences under 50% off and 85% right in sign). RPBE met it. Trends between faces are barely tested. No measured case had a halogen, a precursor or a large ligand, or was on Mo or a silicide.", "In all 26 whole reactions that were checked against tabulated enthalpies (of metal halides, carbonyls and RuO₄), all four methods put the way from the gaseous precursor to the film too far uphill, by a mean 1.6 to 1.9 eV a molecule (47% to 57% of the mean size). Their spread doesn't show this error, and how it's shared among the steps is unknown.", "A random 162 steps were searched again on PET-MAD alone, about three times as hard and from another seed. In rev-vdW-DF2 its top was over 0.1 eV lower (about 14% of a typical barrier) in 24, and that much higher in 11. Only 10 of the lower ones were converged saddles that lead to the products, and those were at most 0.5 eV lower.", "As a test of the program alone, VASP made r²SCAN+rVV10 single points on the same structures for 1099 steps of smaller fragments without spin. Its barriers differed from our DFT code's by a mean 0.004 eV (0.6% of their mean size), and by at most 0.03."], "outcome": "The top is a saddle that was converged on DFT's forces, with a negative curvature along its mode. DFT relaxations from its two sides gave the structures before and after it. Those could stop at 0.05 eV/Å, so either may be a shelf and no true minimum.", "top_above_the_reactants_eV": {"rev-vdW-DF2": 1.61, "r²SCAN+rVV10": 1.69, "optB88-vdW": 1.64, "RPBE": 1.64, "range": "0.08 eV, 5% of their mean size (0.08 eV without RPBE)"}, "reaction_energy_eV": {"rev-vdW-DF2": 0.56, "r²SCAN+rVV10": 0.62, "optB88-vdW": 0.58, "RPBE": 0.75, "range": "0.19 eV, 30% of their mean size (0.06 eV without RPBE)", "signs": "agree"}, "rates": {"about": "By transition-state theory, at kT/h over the highest in free energy of the top and the two sides, with no tunnelling, diffusion or count of equivalent paths. Where two fragments meet, a constant is per site, and is to be multiplied by both coverages. The adsorbate's atoms vibrate harmonically on a rigid slab, with imaginary modes and those under 50 cm⁻¹ raised to that, which understates the entropy of what is loosely bound.", "°C": [200, 300, 400], "forward": {"rev-vdW-DF2_zero_point_change_to_the_top_eV": -0.17, "rev-vdW-DF2_prefactor_over_the_top_at_300_°C_per_s": "9.3e+12", "log10_rate_constant_per_s": {"rev-vdW-DF2": [-2.4, 0.3, 2.2], "r²SCAN+rVV10": [-3.3, -0.4, 1.7], "optB88-vdW": [-2.8, 0.0, 2.0], "RPBE": [-2.7, 0.1, 2.0], "range": [0.9, 0.7, 0.5], "range_without_RPBE": [0.9, 0.7, 0.5]}}, "backward": {"rev-vdW-DF2_zero_point_change_to_the_top_eV": -0.01, "rev-vdW-DF2_prefactor_over_the_top_at_300_°C_per_s": "1.0e+13", "log10_rate_constant_per_s": {"rev-vdW-DF2": [2.0, 3.9, 5.3], "r²SCAN+rVV10": [1.8, 3.8, 5.2], "optB88-vdW": [1.8, 3.8, 5.2], "RPBE": [3.6, 5.3, 6.5], "range": [1.8, 1.5, 1.3], "range_without_RPBE": [0.2, 0.1, 0.1]}}}, "in_rev-vdW-DF2": {"apart": {"MoO(NH)*": "Mo to 4 Mo; N to 1 Mo; O to 1 Mo", "MoON*": "Mo to 4 Mo; N to 2 Mo; O to 1 Mo", "H*": "H to 4 Mo"}, "along_the_path": {"before": {"eV_against_the_top_on_the_structures_mesh": -1.61, "parting_N2–H3_Å": 1.02, "bonded": "Mo to 4 Mo; N to 1 Mo; O to 1 Mo"}, "top": {"eV_against_the_top_on_the_structures_mesh": 0.0, "parting_N2–H3_Å": 1.54, "bonded": "Mo to 4 Mo; N to 1 Mo; H to 1 Mo; O to 1 Mo"}, "after": {"eV_against_the_top_on_the_structures_mesh": -0.97, "parting_N2–H3_Å": 3.03, "bonded": "Mo to 4 Mo; N to 1 Mo; H to 5 Mo; O to 1 Mo"}}, "at_the_top": {"bonds_to_the_slab_Å": {"Mo1–Mo(s)": [2.63, 2.65, 2.67, 2.73], "N2–Mo(s)": [2.01], "H3–Mo(s)": [1.85], "O4–Mo(s)": [1.98]}, "own_bonds_Å": {"Mo1–N2": 1.87, "Mo1–O4": 1.92}, "bader_charge_e": -1.14, "bader_charges_e": {"Mo1": 0.94, "N2": -1.03, "H3": -0.05, "O4": -1.0}, "work_function_eV": {"clean": 4.15, "with_it": 4.67}, "d_band_centre_of_the_bonded_atoms_when_clean_eV": -0.3, "largest_move_of_a_slab_atom_Å": 0.19, "wavenumbers_cm-1": "1323i 117 148 202 219 249 343 405 608 626 698 1400", "structure_Å": "Mo1 0.00 0.00 1.46; N2 1.33 1.26 1.82; H3 2.63 1.87 1.25; O4 -1.36 -1.32 1.78; Mo(s) 1.50 1.50 -0.17; Mo(s) -1.57 -1.52 -0.18; Mo(s) 1.36 -1.47 -0.24; Mo(s) -1.46 1.43 -0.23"}}, "run_times": ["a search for a fragment's poses with the learned potential PET-MAD (112 atoms): 1,291 s on 16 vCPUs (AMD EPYC).", "a search for a step's saddles with the learned potential PET-MAD (112 atoms): 699 s on 16 vCPUs (AMD EPYC).", "rev-vdW-DF2 search for a saddle and its ends in our DFT code, with the learned potential PET-MAD choosing the steps, 2 runs (112 atoms): 629 to 3,086 s each on 16 vCPUs (AMD EPYC, Intel Xeon).", "rev-vdW-DF2 relaxation of a slab in our DFT code (108 atoms): 56 s on 16 vCPUs (AMD EPYC).", "rev-vdW-DF2 single point on a slab in our DFT code, with a search for lower electronic states, 3 runs (108 to 112 atoms): 31 to 1,487 s each on 16 vCPUs (AMD EPYC, Intel Xeon).", "r²SCAN+rVV10 single point on a slab in our DFT code, with a search for lower electronic states, 2 runs (108 to 112 atoms): 227 to 239 s each on 16 vCPUs (AMD EPYC).", "optB88-vdW single point on a slab in our DFT code, with a search for lower electronic states, 2 runs (108 to 112 atoms): 95 to 136 s each on 16 vCPUs (Intel Xeon).", "RPBE single point on a slab in our DFT code, with a search for lower electronic states, 2 runs (108 to 112 atoms): 82 to 122 s each on 16 vCPUs (AMD EPYC, Intel Xeon).", "searches for saddles and their ends with a learned potential, and not DFT (112 atoms): 18 s on one shared H100.", "rev-vdW-DF2 force constants of an adsorbate by finite differences in our DFT code (112 atoms): 905 s on 16 vCPUs (Intel Xeon)."]}